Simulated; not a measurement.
{"formula": "AlTa3(PO4)6", "space_group": "R3", "property": "Pockels effect", "method": {"name": "r²SCAN perturbation theory for χ⁽²⁾, the Raman tensors, the Born charges and the vibrations at Γ, in a clamped cell at 0 K and at low optical frequency", "program": "The DFT code, with our own scripts for combining those by Veithen, Gonze and Ghosez's formula", "known_error": "In our tests on ten bulk crystals with gaps over 1.5 eV in r²SCAN, a main entry was typically 16% from the measured one and 0.6 to 1.3 times it, but three or four times off against films of AlN and GaN, and other entries were rougher."}, "notes": ["r is in Voigt's notation, with x along a and z along c. Symmetry gives the entries that aren't listed, and all change sign in the inverted crystal.", "Each largest value is over all polarisations of the light and directions of the field. The field's sense, which isn't given, is the one that makes r positive, and its parts' signs follow that.", "A field E changes the refractive index n by −n³rE/2.", "The values leave out spin–orbit coupling.", "The remaining notes are on the crystal's structure and ground state.", "In a wide-gap oxide of Ti, V, Nb, Ta, Mo or W, the gap in r²SCAN is typically 0 to 15% below the measured edge of absorption, by our tests."], "values": {"largest_r_pm_per_V": 1.23, "largest_n3r_pm_per_V": 6.36, "largest_n3r_over_the_permittivity_along_the_field_pm_per_V": 0.7, "of_the_largest_r": {"light_polarised": "along c", "field": "along c", "electrons_part_pm_per_V": 0.55, "ions_part_pm_per_V": 0.67, "clamped_permittivity_along_the_field": 8.84, "vibrations_that_give_most": [{"frequency_cm-1": 328, "part_pm_per_V": 0.4, "kinetic_energy": "89% on O"}, {"frequency_cm-1": 139, "part_pm_per_V": -0.36, "kinetic_energy": "45% on Ta, 41% on O and 12% on P"}, {"frequency_cm-1": 952, "part_pm_per_V": 0.34, "kinetic_energy": "66% on O and 34% on P"}]}, "of_the_largest_n3r": {"light_polarised": "at θ = 83° from z and φ = −39° from x", "field": "at θ = 60° from z and φ = −70° from x", "refractive_index": 1.738, "r_pm_per_V": 1.21, "electrons_part_pm_per_V": 0.52, "ions_part_pm_per_V": 0.69, "vibrations_that_give_most": [{"frequency_cm-1": 349, "part_pm_per_V": 0.33, "kinetic_energy": "71% on O and 15% on Al"}]}, "r_pm_per_V": {"r33": 1.23, "r11": 0.84, "r13": -0.63, "r22": -0.53, "r51": -0.24, "r41": -0.14}, "electrons_parts_pm_per_V": {"r33": 0.55, "r11": 0.33, "r13": -0.22, "r22": -0.29, "r51": -0.23, "r41": 0.0}, "ions_parts_pm_per_V": {"r33": 0.67, "r11": 0.51, "r13": -0.41, "r22": -0.24, "r51": -0.02, "r41": -0.14}, "refractive_indices_for_light_polarised": {"across c": 1.739, "along c": 1.709}}, "structure": {"cell": {"a": 8.584, "c": 22.076}, "sites": [["Al", "3a", 0, 0, 0.0004], ["Ta", "3a", 0, 0, 0.2169], ["Ta", "3a", 0, 0, 0.4994], ["Ta", "3a", 0, 0, 0.7151], ["P", "9b", 0.0045, 0.7272, 0.1042], ["P", "9b", 0.0144, 0.296, 0.6083], ["O", "9b", 0.0183, 0.1975, 0.265], ["O", "9b", 0.0324, 0.2005, 0.5517], ["O", "9b", 0.0357, 0.8303, 0.7633], ["O", "9b", 0.0415, 0.844, 0.0501], ["O", "9b", 0.1641, 0.6927, 0.8294], ["O", "9b", 0.1668, 0.4674, 0.329], ["O", "9b", 0.1645, 0.6966, 0.1156], ["O", "9b", 0.1799, 0.4722, 0.6177]], "relaxed_in": "r²SCAN", "starting_structure": "a guess, made by putting other elements into another crystal's structure, and relaxing or resizing it with learned potentials"}, "ground_state": {"method": "r²SCAN", "program": "dft", "energy_above_hull_meV_per_atom": 0, "magnetic_order": "none"}, "notes_on_the_results": {"notes": ["The electrons' response keeps r²SCAN's own gap, which is about 4.2 eV on its k-mesh, though a mesh can miss the band edges. The cell is clamped, as above its acoustic resonances, so the part that a piezoelectric strain adds is left out.", "The ratio of n³r to the clamped permittivity along the field is largest for about the same light and field as n³r. That permittivity is 9.06."]}, "run_times": {"this_property": ["r²SCAN DFPT Raman tensors and χ⁽²⁾ with their ground state (34 atoms, 2×2×2 k-mesh, further k-points of its own for the field's response): 2.4 min on 16 vCPUs (Intel Xeon).", "r²SCAN DFPT Γ-point phonons, permittivity and Born charges with their ground state (34 atoms, 25 k-points, further k-points of its own for the field's response): 94 s on 16 vCPUs (Intel Xeon).", "Together these used 63 vCPU-minutes."]}}